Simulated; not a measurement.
{"formula": "Sc4CoZn3", "space_group": "P4/mmm", "property": "electric field gradients and quadrupole couplings", "method": {"name": "r²SCAN", "program": "dft", "known_error": "In our tests on 74 crystals, none a known magnet or with a U, 83 quadrupole couplings lay typically 10% from the measured ones, but small ones can be far off, and in four salts with nearly degenerate d orbitals Fe's Mössbauer splittings were mostly 1.6 to 3 times too large."}, "notes": ["The gradients are for atoms at rest. Vzz is the tensor's principal value of largest size. A coupling is the size of eQVzz/h, for the isotope's tabulated quadrupole moment Q (Stone, IAEA, INDC(NDS)-0833, 2021). A site's number counts its element's sites in the structure's order.", "The gradients are those of the magnetic state, whose order, uneven filling of the orbitals or slight distortion can give a site a gradient or an asymmetry that the structure's symmetry forbids. Where it makes a site's atoms differ, the largest is given. An NQR line leaves out the hyperfine field of that order, which would split it.", "The remaining notes are on the crystal's structure and ground state.", "r²SCAN puts the magnetic metals Cr, Fe and Co too low in energy beside many of their compounds, so one that has been made can seem unstable, most of all where that element is among its competing phases.", "r²SCAN can give a metal moments that are too large, or that the real one lacks, and can choose the wrong order."], "caution": "Some of these results are doubtful; see the notes after them.", "structure": {"cell": {"a": 3.274, "c": 13.272}, "sites": [["Sc", "2g", 0, 0, 0.1135], ["Sc", "2g", 0, 0, 0.3721], ["Co", "1c", 0.5, 0.5, 0], ["Zn", "1d", 0.5, 0.5, 0.5], ["Zn", "2h", 0.5, 0.5, 0.2432]], "relaxed_in": "r²SCAN", "starting_structure": "a calculated one from the Alexandria database"}, "values": {"sites": {"Sc1": {"Vzz_1e21_V_per_m2": 0.36, "asymmetry": 0.0, "Vzz_axis": "along c (towards a neighbouring Sc)", "isotope": "45Sc", "quadrupole_coupling_size_MHz": 1.93, "highest_NQR_line_MHz": 0.413}, "Sc2": {"Vzz_1e21_V_per_m2": -0.21, "asymmetry": 0.0, "Vzz_axis": "along c", "isotope": "45Sc", "quadrupole_coupling_size_MHz": 1.13, "highest_NQR_line_MHz": 0.242}, "Co": {"Vzz_1e21_V_per_m2": 0.41, "asymmetry": 0.0, "isotope": "59Co", "quadrupole_coupling_size_MHz": 4.2, "highest_NQR_line_MHz": 0.901}, "Zn1": {"Vzz_1e21_V_per_m2": -0.03}, "Zn2": {"Vzz_1e21_V_per_m2": -0.95, "asymmetry": 0.0, "isotope": "67Zn", "quadrupole_coupling_size_MHz": 2.8, "highest_NQR_line_MHz": 0.841}}}, "ground_state": {"method": "r²SCAN", "program": "dft", "energy_above_hull_meV_per_atom": 3, "magnetic_order": "antiferromagnetic"}, "notes_on_the_results": {"notes": ["At Sc2, a coarser mesh of k-points changes the gradient by 11%.", "At Co, Zn1 and Zn2, a coarser mesh of k-points may change the gradient by up to a quarter, or by 0.04 × 10²¹ V/m² where it is small.", "At Zn1 the asymmetry comes out as 0.00, and 67Zn's coupling and highest NQR line as 0.079 and 0.024 MHz. Only Vzz is given as a value, and it shows only that the gradient is near zero, since in a metal so small a one may be mostly the k-mesh's noise."]}, "run_times": {"this_property": ["r²SCAN single point with electric field gradients, 2 runs (16 atoms, spin-polarised): 42 s (324 k-points) and 60 s (784 k-points) on 16 vCPUs (AMD EPYC)."]}}